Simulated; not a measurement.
{"formula": "Sr2(CN2)Cl2", "space_group": "C2/m", "property": "point defect", "of": {"defect": "interstitial H"}, "method": {"name": "DD-RSH-CAM supercell at one k-point, with the atoms held where r²SCAN left them after a search in PBEsol, and corrected for its size", "program": "VASP 6.6.1, with our DFT code for the band gap and the permittivities, and pydefect 0.10.1 for the correction", "known_error": "Hydrogen's levels were 0.13 eV from measured ones on average in eight semiconductors, though in wide gaps it came out deep where a shallow state is also seen."}, "notes": ["Charges from +1 to −1 were calculated, in a supercell of 56 atoms whose images lie 11.2 Å apart. There, at one mean-value k-point, away from Γ, VASP relaxed eleven defect structures with PBEsol, and then, with r²SCAN, the best at each charge that the defect held. A relaxation stops, often at its first step in the second functional, once it is predicted to gain under 4 meV more in the first or 8 meV in the second, and that gain is counted. One that runs out of steps may have up to 50 meV left. The size correction (after Kumagai and Oba) uses a static permittivity of 6.3 to 7.9 by axis.", "Only its likeliest places were calculated, so a lower one may have been missed. Only the nearest neighbours are listed, so longer bonds may be left out.", "The remaining notes are on the crystal's structure and ground state.", "The gap in r²SCAN is typically 20 to 30% too narrow, by our tests."], "caution": "Some of these results are doubtful; see the notes after them.", "structure": {"cell": {"a": 9.655, "b": 4.267, "c": 7.275, "beta": 97.98}, "sites": [["Sr", "4i", 0.3179, 0, 0.2284], ["C", "2a", 0, 0, 0], ["N", "4i", 0.1151, 0, 0.946], ["Cl", "4i", 0.37, 0, 0.6488]], "relaxed_in": "r²SCAN", "starting_structure": "a measured one from the Crystallography Open Database"}, "values": {"host_band_gap_eV": 7.12, "stable_charges": [1, -1], "transition_levels": [{"charges": "+1/-1", "above_valence_band_eV": 4.29, "below_conduction_band_eV": 2.83}]}, "ground_state": {"method": "r²SCAN", "program": "our DFT code", "energy_above_hull_meV_per_atom": 0, "magnetic_order": "none"}, "notes_on_the_results": {"notes": ["VASP then ran DD-RSH-CAM on three of the defect's structures and on the perfect cell, with the atoms held. Those are the states that were stable in r²SCAN or might become so, and the hybrid hasn't tested any other charge. The valence-band top is the perfect cell's highest level, moved by r²SCAN's step from its k-point to the true top, and the gap of 7.1 eV is DD-RSH-CAM's by our DFT code. DD-RSH-CAM's share of exact exchange falls from 100% at short range to 34% at long range, which is the inverse of the crystal's electronic permittivity, and is half way between at 0.4 Å.", "As the Fermi level rises through the gap, the defect's charge goes from +1 to −1. (+1/−1) lies 4.29 eV above the valence-band top and 2.83 eV below the conduction-band bottom. It takes more than one electron at once (negative U), and there the charge 0 lies 0.56 eV higher.", "Counting from the valence-band top, the study from r²SCAN's energies, in HSE06's gap of 5.5 eV, has (+1/−1) at 3.07 eV. That puts (+1/−1) 2.39 eV below HSE06's conduction-band bottom.", "At a charge of +1, it has 1 N at 1.04 Å. At a charge of −1, it has 2 Sr at 2.39 Å and 1 N at 2.85 Å.", "At a charge of +1, DD-RSH-CAM leaves a force of 1.2 eV/Å, net of any in the perfect cell, on an atom, so that state might gain up to some tenths of an eV by relaxing."]}, "run_times": {"this_property": ["Our DFT code, r²SCAN DFPT permittivity and Born charges with their ground state (7 atoms, 72 k-points, further k-points of its own for the field's response): 8 s on 16 vCPUs (AMD EPYC).", "Our DFT code, RPA@r²SCAN dielectric matrix at one q-point with its ground state (7 atoms, 4 k-points, 1,332 empty bands, 150 eV screening cutoff): 9 s on 16 vCPUs (AMD EPYC).", "Our DFT code, DD-RSH-CAM single point (7 atoms, 36 k-points): 11 s on 16 vCPUs (AMD EPYC).", "Our DFT code, DD-RSH-CAM's screened stand-in single point with band energies (7 atoms, 36 k-points, bands at 3 k-points): 27 s on 16 vCPUs (Intel Xeon).", "Our DFT code, r²SCAN single point (7 atoms, 72 k-points): 5 s on 4 vCPUs (AMD EPYC).", "Our DFT code, HSE06 single point with band energies (7 atoms, 36 k-points, bands at 3 k-points): 30 s on 16 vCPUs (Intel Xeon).", "Our DFT code, r²SCAN single point with band energies (7 atoms, 162 k-points, bands at 4 k-points): 5 s on 4 vCPUs (AMD EPYC).", "Our DFT code, r²SCAN DFPT Γ-point phonons, permittivity and Born charges with their ground state (7 atoms, 72 k-points, further k-points of its own for the field's response): 8 s on 16 vCPUs (AMD EPYC).", "pydefect, finite-size charge corrections, 13 runs: 2 to 3 s each on 4 vCPUs, summing to 32 s.", "Its runs, timed or not, include those on the perfect crystal, and the semilocal search for the defect's structures."]}}